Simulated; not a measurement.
{"formula": "CuAl3As2Se2", "space_group": "P-4m2", "property": "electric field gradients and quadrupole couplings", "method": {"name": "r²SCAN", "program": "dft", "known_error": "In our tests on 74 crystals, 83 quadrupole couplings of various elements lay typically 10% from the measured ones, and within 25% four times in five, though small ones can be far off."}, "notes": ["The gradients are for atoms at rest. Vzz is the tensor's principal value of largest size. A coupling is the size of eQVzz/h, for the isotope's tabulated quadrupole moment Q (Stone, IAEA, INDC(NDS)-0833, 2021). A site's number counts its element's sites in the structure's order.", "The remaining notes are on the crystal's structure and ground state.", "r²SCAN puts Cu's and Ag's filled d levels too high, so such a compound's gap is typically 0.6 to 1.1 eV too narrow, and can close."], "caution": "Some of these results are doubtful; see the notes after them.", "structure": {"cell": {"a": 3.973, "c": 11.272}, "sites": [["Cu", "1a", 0, 0, 0], ["Al", "1d", 0, 0, 0.5], ["Al", "2f", 0.5, 0.5, 0.247], ["As", "2g", 0, 0.5, 0.3728], ["Se", "2g", 0, 0.5, 0.8779]], "relaxed_in": "r²SCAN", "starting_structure": "a calculated one, made by putting other elements into a structure from the Materials Project or the Crystallography Open Database and relaxing it with the learned potential PET-OMat"}, "values": {"sites": {"Cu": {"Vzz_1e21_V_per_m2": -1.28, "asymmetry": 0.0, "Vzz_axis": "along c", "isotope": "63Cu", "quadrupole_coupling_size_MHz": 6.82, "highest_NQR_line_MHz": 3.41}, "Al1": {"Vzz_1e21_V_per_m2": -0.161, "asymmetry": 0.0, "isotope": "27Al", "quadrupole_coupling_size_MHz": 0.571, "highest_NQR_line_MHz": 0.171}, "Al2": {"Vzz_1e21_V_per_m2": -0.89, "asymmetry": 0.24, "isotope": "27Al", "quadrupole_coupling_size_MHz": 3.16, "highest_NQR_line_MHz": 0.938}, "As": {"Vzz_1e21_V_per_m2": 0.64, "asymmetry": 0.86, "isotope": "75As", "quadrupole_coupling_size_MHz": 4.81, "highest_NQR_line_MHz": 2.68}, "Se": {"Vzz_1e21_V_per_m2": -12.2, "asymmetry": 0.94}}}, "ground_state": {"method": "r²SCAN", "program": "dft", "energy_above_hull_meV_per_atom": 10, "magnetic_order": "none"}, "notes_on_the_results": {"notes": ["By Löwdin's projections, Cu's d orbitals hold 9.85 electrons, and dxy + dx²−y² − (dxz + dyz)/2 − dz² is −0.01, with z along the axis of Vzz. These counts move charge from anions to cations, so they compare only between sites with like neighbours, and to about 0.03 electron. A positive imbalance makes Vzz more positive, but uneven p orbitals, which aren't counted, often outweigh it.", "Where the asymmetry is near 1, Vzz's sign and axis say little."]}, "run_times": {"this_property": ["r²SCAN single point with electric field gradients (8 atoms, 200 k-points): 20 s on 4 vCPUs (AMD EPYC).", "r²SCAN single point (8 atoms, 200 k-points): 15 s on 4 vCPUs (Intel Xeon).", "Together these used 2.3 vCPU-minutes."]}}